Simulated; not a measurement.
{"formula": "Bi3GaS6", "space_group": "Cmc2_1", "property": "point defect", "of": {"defect": "Pb on Bi's site", "site": ["Bi", "8b", 0.1861, 0.3959, 0.0706]}, "method": {"name": "r²SCAN+rVV10 supercell at one k-point, searched from several starting structures in PBEsol, corrected for its size, and set against HSE06's band edges", "program": "VASP 6.6.1, with our DFT code for the band edges and the permittivity, and pydefect 0.10.1 for the correction", "known_error": "Twenty-four acceptors' levels were 0.26 eV from measured ones on average, and mostly too deep; formation energies were 0.5 eV off for Schottky and Frenkel pairs, nearly all in halides, and a like calculation of neutral oxygen vacancies was 0.8 eV off."}, "notes": ["Charges from +3 to −1 were calculated, in a supercell of 60 atoms whose images lie 10.9 Å apart. There, at one mean-value k-point, away from Γ, VASP relaxed 17 defect structures with PBEsol, and then, with r²SCAN+rVV10, the best at each charge that the defect held. A relaxation stops, often at its first step in the second functional, once it is predicted to gain under 4 meV more in the first or 8 meV in the second, and that gain is counted. One that runs out of steps may have up to 50 meV left. The size correction (after Kumagai and Oba) uses a static permittivity of 40 to 90 by axis. Of two sites it is on the one that is lowest at a charge of −1, by 0.18 eV in PBEsol. Its other charges were started only there, and on another site its levels may differ.", "Spin–orbit coupling is left out, and could move a level in the 6p shell of Pb by half an eV or more, though hardly one in its 6s shell.", "This Pb has no valence electron left to give once the defect's charge is +1, so at +3 the further holes are on the host's atoms. Only the nearest neighbours are listed, so longer bonds may be left out.", "The remaining notes are on the crystal's structure and ground state.", "Without spin–orbit coupling, the gap in r²SCAN+rVV10 of a compound of Pb, Bi or Po can be far wider than the real one, as it is in PbTe and Bi₂Te₃.", "With spin–orbit coupling a gap in r²SCAN+rVV10 is usually too narrow, so it needn't be nearer the real one than the gap without."], "caution": "Some of these results are doubtful; see the notes after them.", "values": {"host_band_gap_eV": 2.14, "stable_charges": [3, 1, -1], "transition_levels": [{"charges": "+3/+1", "above_valence_band_eV": 0.54, "below_conduction_band_eV": 1.61}, {"charges": "+1/-1", "above_valence_band_eV": 0.88, "below_conduction_band_eV": 1.26}], "formation_energy_with_fermi_level_at_valence_band_top_eV": {"+3": -1.33, "+2": -0.63, "+1": -0.26, "0": 1.33, "-1": 1.51}, "formation_energy_with_fermi_level_in_mid_gap_eV": 0.44, "growth_for_these_energies": {"favours_the_defect": "most", "chemical_potentials_from_elements_at_0_K_eV": {"Pb": -1.65, "Bi": -1.13}, "in_equilibrium_with": ["the phases into which the crystal would decompose, in its place", "elemental S", "solid Bi₂S₃ from the Materials Project", "solid Ga₂S₃ from the Materials Project", "solid PbGa₂S₄ from the Materials Project"]}}, "structure": {"cell": {"a": 10.984, "b": 13.597, "c": 6.538}, "sites": [["Bi", "4a", 0, 0.1019, 0], ["Bi", "8b", 0.1861, 0.3959, 0.0706], ["Ga", "4a", 0, 0.3022, 0.6146], ["S", "4a", 0, 0.2798, 0.2744], ["S", "4a", 0, 0.4553, 0.7572], ["S", "8b", 0.1608, 0.028, 0.2877], ["S", "8b", 0.1639, 0.2353, 0.7826]], "relaxed_in": "r²SCAN+rVV10", "starting_structure": "a calculated one from the Alexandria database"}, "ground_state": {"method": "r²SCAN+rVV10", "program": "our DFT code", "energy_above_hull_meV_per_atom": 34, "magnetic_order": "none"}, "notes_on_the_results": {"notes": ["Aligned by the mean electrostatic potential, HSE06's valence-band top lies 0.29 eV below r²SCAN+rVV10's, and its conduction-band bottom 0.14 eV above r²SCAN+rVV10's, whose gap is 1.71 eV with the supercell's settings. These values leave out spin–orbit coupling, which narrows the ground state's gap by 0.51 eV. Unless it is said below, a deep level stays put while those edges move, so its depth changes by that edge's shift.", "The level (+3/+1) takes more than one electron at once (negative U), and there the charge +2 lies 0.16 eV higher. The level (+1/−1) takes more than one electron at once (negative U), and there the charge 0 lies 0.71 eV higher.", "At a charge of −1, it has 7 S at 2.82 to 3.11 Å, where Bi had 7 S at 2.71 to 3.12 Å. At a charge of +1, it has 7 S at 2.85 to 3.27 Å, where Bi had 7 S at 2.71 to 3.12 Å, and 2 S atoms have moved 0.6 to 0.7 Å off their sites, and two S have formed a bond of 2.11 Å. At a charge of +3, it has 5 S at 2.57 to 2.98 Å, where Bi had 7 S at 2.71 to 3.12 Å (of which 2 S are now 3.50 to 3.57 Å away), and lies 0.6 Å off the site, and one S atom has moved 1.7 Å off its site, and two S have formed a bond of 1.99 Å.", "These energies put the crystal 34 meV per atom above its competing phases of other formulas, so it is taken as level with them, which narrows the chemical potentials' range or fixes them.", "With the Fermi level less than 0.44 eV above the valence-band top, or less than 0.63 eV below the conduction-band bottom, its energy is below zero, so it would form until it had pushed the Fermi level back."]}, "run_times": {"this_property": ["Our DFT code, r²SCAN single point, 2 runs (20 atoms): 16 s (24 k-points) and 53 s (90 k-points) on 4 vCPUs (AMD EPYC).", "Our DFT code, r²SCAN single point with band energies, 2 runs (20 atoms, 24 k-points): 20 s (bands at 36 k-points) and 21 s (bands at 50 k-points) on 16 vCPUs (AMD EPYC).", "Our DFT code, r²SCAN single point with band energies (20 atoms, 24 k-points, bands at 7 k-points): 23 s on 4 vCPUs (AMD EPYC).", "Our DFT code, HSE06 single point with band energies (20 atoms, 36 k-points, bands at 6 k-points): 2.6 min on 32 vCPUs (Intel Xeon).", "Our DFT code, r²SCAN single point with band energies (20 atoms, 54 k-points, bands at 4 k-points): 37 s on 4 vCPUs (Intel Xeon).", "Our DFT code, r²SCAN DFPT Γ-point phonons, permittivity and Born charges with their ground state (20 atoms, 36 k-points, further k-points of its own for the field's response): 2.5 min on 16 vCPUs (Intel Xeon).", "Our DFT code, r²SCAN DFPT Γ-point phonons with their ground state (20 atoms, 120 k-points): 8.0 min on 16 vCPUs (Intel Xeon).", "pydefect, finite-size charge corrections, 20 runs: 2 to 4 s each on 4 vCPUs, summing to 48 s.", "Its runs, timed or not, include those on the perfect crystal, and any on an element, but not those behind its hull of competing phases."]}}